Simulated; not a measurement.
{"formula": "GeSiO4", "space_group": "P3_121", "property": "point defect", "of": {"defect": "Si on Ge's site"}, "method": {"name": "r²SCAN supercell at one k-point, searched from several starting structures in PBEsol, corrected for its size, and set against HSE06's band edges", "program": "VASP 6.6.1, with our DFT code for the band edges and the permittivity, and pydefect 0.10.1 for the correction", "known_error": "This sort of defect wasn't checked systematically, but donors' levels deeper than 0.1 eV were 0.4 eV from measured ones on average, and anion vacancies' 0.6 eV; formation energies were 0.5 eV off for Schottky and Frenkel pairs, nearly all in halides, and a like calculation of neutral oxygen vacancies was 0.8 eV off."}, "notes": ["Charges from +2 to −2 were calculated, in a supercell of 72 atoms whose images lie 9.9 Å apart. There, at one mean-value k-point, away from Γ, VASP relaxed 13 defect structures with PBEsol, and then, with r²SCAN, the best at each charge that the defect held. A relaxation stops, often at its first step in the second functional, once it is predicted to gain under 4 meV more in the first or 8 meV in the second, and that gain is counted. One that runs out of steps may have up to 50 meV left. The size correction (after Kumagai and Oba) uses a static permittivity of 5.1 to 5.3 by axis.", "O₂ is taken as no richer than at 1000 K and 1 bar, and all else is at 0 K.", "An electron that might trap itself beside it wasn't sought. Only the nearest neighbours are listed, so longer bonds may be left out. HSE06 often makes so wide a gap too narrow, by a few tenths of an eV or, in the widest, by over 2 eV, so levels may lie further from one edge or both than is given, and one just inside the true gap may be missed. The edges' error also passes into the formation energies of charged states, and of those with a shallow or localised carrier.", "The remaining notes are on the crystal's structure and ground state.", "The gap in r²SCAN is typically 20 to 30% too narrow, by our tests."], "caution": "Some of these results are doubtful; see the notes after them.", "values": {"host_band_gap_eV": 6.5, "stable_charges": [0], "transition_levels": [], "formation_energy_with_fermi_level_at_valence_band_top_eV": {"0": -0.37}, "formation_energy_with_fermi_level_in_mid_gap_eV": -0.37, "growth_for_these_energies": {"favours_the_defect": "most", "chemical_potentials_from_elements_at_0_K_eV": {"Si": -3.61, "Ge": 0.0}, "in_equilibrium_with": ["the phases into which the crystal would decompose, in its place", "solid SiO₂ from the Materials Project"]}}, "structure": {"cell": {"a": 4.95, "c": 11.063}, "sites": [["Ge", "3a", 0.4577, 0, "1/3"], ["Si", "3b", 0.4588, 0, "5/6"], ["O", "6c", 0.1063, 0.7015, 0.2791], ["O", "6c", 0.1254, 0.7195, 0.7867]], "relaxed_in": "r²SCAN", "starting_structure": "an ordered model of a disordered alloy, made by putting other elements into a structure from the Materials Project or the Crystallography Open Database and relaxing it with the learned potential PET-OMat"}, "ground_state": {"method": "r²SCAN", "program": "our DFT code", "energy_above_hull_meV_per_atom": 41, "magnetic_order": "none"}, "notes_on_the_results": {"notes": ["Its formation energy is below zero at every Fermi level, so either the crystal takes up this defect in bulk, or a competing phase that would limit it isn't listed.", "Aligned by the mean electrostatic potential, HSE06's valence-band top lies 0.86 eV below r²SCAN's, and its conduction-band bottom 0.36 eV above r²SCAN's, whose gap is 5.28 eV with the supercell's settings. Unless it is said below, a deep level stays put while those edges move, so its depth changes by that edge's shift.", "At a charge of 0, it has 4 O at 1.62 Å, where Ge had 4 O at 1.74 Å. At a charge of +1 the defect has the localised hole. 73% of its orbital is on one O, with 14% in all on two more O nearby. The first O's 2 bonds to Si, of 1.62 Å, lengthen by 0.11 Å. Farther out, one O at 2.66 Å moves most, by 0.23 Å.", "These energies put the crystal 41 meV per atom above its competing phases of other formulas, so it is taken as level with them, which narrows the chemical potentials' range or fixes them.", "The following capture's numbers are only for information, and aren't settled, since the energy of one of its two charges isn't. At a charge of +1 the defect can capture an electron from the conduction-band bottom, which frees 5.70 eV. The atoms then move, by 2.2 amu^½ Å in mass-weighted distance, and give 1.32 eV to phonons, so the emission peaks at 4.38 eV. Of that relaxation, 0.35 eV is the correction for the cell's size, mostly for the ions' polarisation beyond it. The motion and its forces are only those within the cell. By the forces that set off that motion, the phonons' mean energy is 89 meV, and so the Huang–Rhys factor is 15. That makes the band 0.80 eV wide at half its height in the cold, and 0.83 eV at 300 K. The two states' parabolas cross 3.6 eV up, which is the classical barrier to capture without light. Any error in HSE06's gap passes into these energies.", "A hole traps itself beside it by 0.81 eV, and in the perfect crystal by 0.80 eV, so the defect hardly binds it, and the energy and levels at a charge of +1 aren't counted.", "These numbers aren't settled, and are only for information. With the Fermi level at the valence-band top, the formation energy came out at −1.18 eV at a charge of +1. A localised carrier's energy is from an orbital of the distorted cell without it, and moves with its band edge from r²SCAN to HSE06. Counted from the valence-band top, the runs put the level (+1/0) at 0.81 eV."]}, "run_times": {"this_property": ["Our DFT code, r²SCAN single point (18 atoms, 50 k-points): 7 s on 4 vCPUs (AMD EPYC).", "Our DFT code, HSE06 single point with band energies (18 atoms, 36 k-points, bands at 1 k-point): 31 s on 16 vCPUs (AMD EPYC).", "Our DFT code, r²SCAN single point with band energies (18 atoms, 108 k-points, bands at 4 k-points): 14 s on 4 vCPUs (AMD EPYC).", "Our DFT code, r²SCAN DFPT Γ-point phonons, permittivity and Born charges with their ground state (18 atoms, 50 k-points, 50-point k-mesh for the density and further k-points of its own for the field's response): 34 s on 16 vCPUs (AMD EPYC).", "pydefect, finite-size charge corrections, 17 runs: 2 to 5 s each on 4 vCPUs (AMD EPYC), summing to 47 s.", "Its runs, timed or not, include those on the perfect crystal, and any on an element, but not those behind its hull of competing phases."]}}